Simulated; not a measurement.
{"formula": "K2(OH)Br", "space_group": "P2_1/m", "property": "surface energy and band edges", "of": {"face": "(1 0 0)", "termination": "H, with Br at 0.10 Å beneath it as cut"}, "method": {"name": "r²SCAN on a slab, with HSE06 for the band edges that are marked so", "program": "dft", "known_error": "In our tests on ten faces, ionisation energies were on average 0.4 eV off in HSE06 and 0.8 in r²SCAN, and up to 1.1 and 1.7 too low (MgO), and seven faces' affinities 0.3 and 0.4 eV off on average, and up to 0.9 and 1.2; the surface energy is untested."}, "notes": ["The slab is bare and stoichiometric. A learned potential (PET-OMat) chose its cut and starting positions, from which r²SCAN relaxed it, with its middle held. A reconstruction may have been missed.", "The remaining notes are on the crystal's structure and ground state.", "The gap in r²SCAN is typically 20 to 30% too narrow, by our tests."], "values": {"surface_energy_J_per_m2": 0.16, "ionisation_energy_eV": 5.51, "electron_affinity_eV": 1.22, "ionisation_energy_hse06_eV": 6.26, "electron_affinity_hse06_eV": 1.09, "gap_at_face_eV": 4.29, "tensile_surface_stress_averaged_over_directions_N_per_m": 0.0, "outer_atoms_move_out_from_slab_middle_A": {"H": 0.17}}, "structure": {"cell": {"a": 6.71, "b": 4.248, "c": 8.47, "beta": 108.15}, "sites": [["K", "2e", 0.205, 0.25, 0.3818], ["K", "2e", 0.2098, 0.25, 0.966], ["O", "2e", 0.8135, 0.25, 0.8281], ["H", "2e", 0.6622, 0.25, 0.7887], ["Br", "2e", 0.6784, 0.25, 0.3]], "relaxed_in": "r²SCAN", "starting_structure": "a calculated one from the Materials Project", "slab": {"atoms": 30, "thickness_A": 19.1, "surface_cell": {"a": 4.25, "b": 8.47, "gamma": 90.0}}}, "ground_state": {"method": "r²SCAN", "program": "dft", "energy_above_hull_meV_per_atom": 3, "magnetic_order": "none"}, "notes_on_the_results": {"notes": ["The cut breaks 11.1 K–Br (3.46 to 3.51 Å) bonds per nm², besides 11.1 H–Br (3.04 Å) contacts, for the two new faces together.", "Another cut of this face gives 0.22 J/m²."]}, "run_times": {"this_property": ["The learned potential PET-OMat, first guess at the structure, which DFT may not use (10 atoms): 7 s on 4 vCPUs (AMD EPYC).", "The learned potential PET-OMat, screening and relaxations of candidate slabs, 3 runs (at most 128 atoms): from 96 s (1 face) to 7.0 min (14 faces) on 16 vCPUs (AMD EPYC), summing to 10 min.", "r²SCAN relaxation in a fixed cell, 10 runs (cell with vacuum): from 8 s (20 atoms, 8 k-points, 4 steps) to 37 s (60 atoms, 6 k-points, 5 steps) on 16 vCPUs (AMD EPYC), summing to 3.0 min.", "r²SCAN single point, 9 runs: from 7 s (10 atoms, 45 k-points) to 18 s (20 atoms, 15 k-points, cell with vacuum) on 4 vCPUs (AMD EPYC), summing to 1.9 min.", "r²SCAN single point, 9 runs (cell with vacuum): from 7 s (30 atoms, 15 k-points) to 21 s (60 atoms, 6 k-points) on 16 vCPUs (AMD EPYC), summing to 2.0 min.", "r²SCAN single point with band energies, 5 runs (cell with vacuum): from 18 s (30 atoms, 15 k-points, bands at 26 k-points) to 44 s (60 atoms, 6 k-points, bands at 17 k-points) on 16 vCPUs (AMD EPYC), summing to 2.4 min.", "r²SCAN single point with band energies, 2 runs (10 atoms, bands at 1 k-point): 6 s (30 k-points) and 7 s (45 k-points) on 4 vCPUs (AMD EPYC).", "HSE06 single point with band energies (10 atoms, 30 k-points, bands at 3 k-points): 10 s on 16 vCPUs (AMD EPYC).", "HSE06 single point, 5 runs (cell with vacuum): from 18 s (20 atoms, 6 k-points) to 56 s (40 atoms, 4 k-points) on 16 vCPUs (AMD EPYC), summing to 2.7 min.", "Together these used 5.7 vCPU-hours.", "These runs were for 5 cuts of its faces together."]}}